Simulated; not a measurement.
{"formula": "Mo", "space_group": "Im-3m", "property": "the elastic constants, and the bulk, shear and Young's moduli", "method": {"name": "small strains, starting from the crystal as relaxed in vdW-DF-cx", "program": "VASP 6.6.1", "run_in": "vdW-DF-cx", "as_run": ["VASP strained the relaxed crystal, in vdW-DF-cx."], "in_general": "The cell is strained slightly along each independent direction, its atoms are relaxed, and the elastic constants are read from the stresses, in the ground state's own method and magnetic order. The moduli are Hill's means for a dense polycrystal at 0 K. They say how a perfect crystal gives at first, and nothing of when it yields or breaks. Our DFT code, VASP or ABINIT gives the forces and stresses, and our own scripts fit the constants to them. Outside our DFT code they also relax the atoms, and they correct VASP's stress for its cutoff."}, "notes": ["VASP strained the relaxed crystal, in vdW-DF-cx."], "structure": {"cell": {"a": 3.135}, "sites": [["Mo", "2a", 0, 0, 0]], "relaxed_in": "vdW-DF-cx", "starting_structure": "a measured one from the Crystallography Open Database"}, "values": {"bulk_modulus_in_GPa": 279, "shear_modulus_in_GPa": 125, "Young's_modulus_in_GPa": 326}, "notes_on_the_results": {"notes": ["Elastic constants in GPa (atoms relaxed under strains of about 2%): C₁₁ = 490, C₁₂ = 173, C₄₄ = 107.", "A polycrystal, by Hill's mean: bulk modulus 279 GPa, shear modulus 125 GPa, Young's modulus 326 GPa, Poisson's ratio 0.30."]}, "run_times": {"this_calculation": ["The learned potential PET-OMat, finite-difference Hessian to precondition DFT's relaxation, 2 runs (1 atom): 1 s each on 4 vCPUs (Intel Xeon).", "VASP, vdW-DF-cx relaxation in a fixed cell for the elastic constants, 2 runs (1 atom, 30×30×30 k-mesh, 1 step): 75 s to 2.1 min each on 16 vCPUs (Intel Xeon).", "Together these used 53 vCPU-minutes."]}}